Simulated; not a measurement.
{"formula": "AgH2Cl4", "space_group": "P-1", "property": "band gap", "method": {"name": "HSE06, without phonons or spin–orbit coupling", "program": "dft", "known_error": "We have no test on such magnets, and in our tests on 44 magnetic insulators of 3d metals HSE06 missed the measured gap by 0.7 eV on average."}, "notes": ["Whether the gap is direct is judged in the zone of the magnetic cell, which is 4 times as large as the crystal's primitive cell and folds its bands.", "The remaining notes are on the crystal's structure and ground state.", "r²SCAN+rVV10 can choose the wrong magnetic order, or give one to a crystal that really has none."], "caution": "The crystal's structure or ground state is in some doubt; see the notes after the results.", "structure": {"cell": {"a": 3.589, "b": 6.558, "c": 6.843, "alpha": 65.07, "beta": 86.28, "gamma": 85.17}, "sites": [["Ag", "1a", 0, 0, 0], ["H", "2i", 0.2243, 0.5707, 0.7721], ["Cl", "2i", -0.0331, 0.7333, 0.7276], ["Cl", "2i", 0.5068, 0.7687, 0.235]], "relaxed_in": "r²SCAN+rVV10", "starting_structure": "a calculated one from the Alexandria database"}, "values": {"band_gap_eV": 1.63, "gap_type": "direct", "least_direct_gap_eV": 1.63, "sizes_of_the_largest_moments_within_atomic_spheres_μB": {"Ag": 0.42, "Cl": 0.24}}, "ground_state": {"method": "r²SCAN+rVV10", "program": "dft", "energy_above_hull_meV_per_atom": 21, "band_gap_eV": 0.6, "magnetic_order": "antiferromagnetic"}, "notes_on_the_results": {"notes": ["The remaining notes are on the crystal's structure and ground state.", "A non-collinear magnetic order, of which none was calculated, is likely to be lower.", "In its magnetic order, a distortion shifts atoms by up to 0.03 Å, which is averaged out in the structure that is given."]}, "run_times": {"this_property": ["HSE06 single point with band energies (28 atoms, 12 k-points, bands at 7 k-points, spin-polarised): 85 s on 16 vCPUs (Intel Xeon)."]}}